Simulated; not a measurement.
{"formula": "EuPO4", "space_group": "P2_1/c", "property": "the elastic constants, and the bulk, shear and Young's moduli, in HSE06", "method": {"name": "small strains in HSE06, starting from the crystal as relaxed in HSE06", "program": "dft", "run_in": "HSE06", "as_run": ["The DFT code strained the relaxed crystal in HSE06. Its stresses aren't corrected for its coarse k-mesh, since r²SCAN may not hold this insulator's state."], "in_general": "The crystal is relaxed in HSE06, with D3 dispersion if its ground state is in HSE06+D3 or has layers, chains or molecules, and strained slightly along each independent direction, in its magnetic order. Each cell's atoms are relaxed on a coarse k-mesh, and r²SCAN's change of stress on a fine one corrects for that, except in magnetic, correlated or nearly gapless insulators. The moduli are Hill's means at 0 K. The DFT code relaxes the crystal and each strained cell's atoms, and gives the stresses. Our own scripts combine them and fit the constants."}, "notes": ["The DFT code strained the relaxed crystal in HSE06. Its stresses aren't corrected for its coarse k-mesh, since r²SCAN may not hold this insulator's state."], "structure": {"cell": {"a": 6.352, "b": 6.897, "c": 8.031, "beta": 126.01}, "sites": [["Eu", "4e", 0.1901, 0.1562, 0.2824], ["P", "4e", 0.3088, 0.6607, 0.1972], ["O", "4e", 0.1197, 0.6657, 0.6167], ["O", "4e", 0.1843, 0.5036, 0.2485], ["O", "4e", 0.3423, 0.6002, 0.0301], ["O", "4e", 0.4118, 0.2101, 0.1219]], "relaxed_in": "HSE06", "starting_structure": "a measured one from the Crystallography Open Database"}, "values": {"bulk_modulus_in_HSE06_in_GPa": 122, "shear_modulus_in_HSE06_in_GPa": 60, "Young's_modulus_in_HSE06_in_GPa": 154}, "notes_on_the_results": {"notes": ["Elastic constants in GPa (atoms relaxed under strains of about 1%, x along a and y in the plane of a and b): C₁₁ = 242, C₁₂ = 72.5, C₁₃ = 83.6, C₂₂ = 223, C₂₃ = 80.2, C₃₃ = 179, C₄₄ = 58.2, C₅₅ = 56.8, C₆₆ = 55.0, C₁₅ = 2.0, C₂₅ = −16.6, C₃₅ = −16.9, C₄₆ = −11.1.", "A polycrystal, by Hill's mean: bulk modulus 122 GPa, shear modulus 59.5 GPa, Young's modulus 154 GPa, Poisson's ratio 0.29."]}, "run_times": {"this_calculation": ["HSE06 relaxation in a fixed cell for the elastic constants, 9 runs (24 atoms, 36 k-points, spin-polarised): from 2.4 min (6 steps) to 5.3 min (7 steps) on 16 vCPUs, summing to 34 min."]}}